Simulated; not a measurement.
{"formula": "SrBi2O4", "space_group": "C2/m", "property": "a calculation that gave no result", "of": {"calculation": "a search for hops corrected by DFT", "settings": {"ion": "Sr", "by": "interstitial", "directions": 1}}, "method": {"name": "a search for hops corrected by DFT, for the crystal as relaxed in r²SCAN+rVV10", "program": "UPET 0.3.1, and the DFT code"}, "notes": ["The remaining notes are on the crystal's structure and ground state.", "Without spin–orbit coupling, a wide gap in r²SCAN+rVV10 of an oxide of Bi is typically within about 10% of the measured edge of absorption.", "With spin–orbit coupling a gap in r²SCAN+rVV10 is usually too narrow, so it needn't be nearer the real one than the gap without."], "structure": {"cell": {"a": 19.22, "b": 4.328, "c": 5.991, "beta": 93.55}, "sites": [["Sr", "4i", 0.2349, 0, 0.2605], ["Bi", "4i", 0.101, 0, 0.8121], ["Bi", "4i", 0.4248, 0, 0.7258], ["O", "4i", 0.0914, 0, 0.1713], ["O", "4i", 0.2056, 0, 0.8501], ["O", "4i", 0.3267, 0, 0.5764], ["O", "4i", 0.4057, 0, 0.0739]], "relaxed_in": "r²SCAN+rVV10", "starting_structure": "a calculated one from the Materials Project"}, "ground_state": {"method": "r²SCAN+rVV10", "program": "dft", "energy_above_hull_meV_per_atom": 0, "magnetic_order": "none"}, "notes_on_the_results": {"notes": ["No barrier is given for interstitial Sr, since one candidate hop's saddle wasn't reached or wasn't sought, and the learned potential's rough energy halfway along it leaves open that this hop gives a lower path. The search ran in the learned potential PET-MAD, in a supercell of 84 atoms that repeats every 12.0 Å, with the crystal's lattice held. The interstitial is made by adding Sr²⁺, against a uniform background charge. As the potential relaxes it in this supercell, without DFT, the interstitial can rest in several forms. Form A is a pair of Sr atoms 2.91 Å apart that share one Sr site. Form B, which is 0.63 eV higher, is at (0.00, 0.00, 0.00), with 6 O at 2.41 to 2.61 Å and 6 Bi at 3.19 to 3.25 Å (1 atom of Bi has moved 1.0 Å). In r²SCAN+rVV10, form A is the lowest, and form B is 0.54 eV higher. Energies are counted from the interstitial's lowest form, and the potential's values, in the same supercell, are in brackets. Those, and the lengths of the hops, come from structures that the potential relaxed and DFT didn't. The interstitial's hop calculated in r²SCAN+rVV10 is one from form A to form A, in which 3 atoms move together, by 3.35, 1.20 and 1.20 Å, with its saddle at 0.58 eV (0.59). The potential's own energies, on structures that it relaxed and DFT didn't, give 0.59 eV in this supercell. Taken as they stand, DFT's give a path along b at 0.58 eV. That figure fails a check, so it may be far off, and doesn't count as a value. In the supercell the potential has 0.59 eV for the saddle that limits its own easiest path, and on the same structures, with no atom moved, a second potential, PET-OMat, has 0.63 eV."]}, "run_times": {"this_calculation": ["The learned potential PET-MAD, relaxations and nudged elastic bands for an interstitial's hops (85 atoms, at least 6 paths, minima and saddles relaxed again with 253 atoms): 73 min on 16 vCPUs (AMD EPYC).", "The learned potential PET-MAD, finite-difference Hessian to precondition DFT's steps, 3 runs (85 atoms): 69 to 73 s each on 4 vCPUs (AMD EPYC), summing to 3.6 min.", "r²SCAN+rVV10 single point, 6 runs (85 atoms, 1 k-point, charged cell): 11 to 14 s each on 16 vCPUs (AMD EPYC), summing to 77 s.", "Together these used 20 vCPU-hours."]}}